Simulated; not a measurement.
{"formula": "Pd2Cu4Au3", "space_group": "C2/m", "property": "electric field gradients and quadrupole couplings", "method": {"name": "r²SCAN", "program": "our DFT code", "known_error": "These runs use's own PAW data, which differ from the ground state's."}, "notes": ["The gradients are for atoms at rest. Vzz is the tensor's principal value of largest size. A coupling is the size of eQVzz/h, for the isotope's tabulated quadrupole moment Q (Stone, IAEA, INDC(NDS)-0833, 2021). A site's number counts its element's sites in the structure's order.", "Spin–orbit coupling is left out, which can move the gradients at and beside Au. In our tests it moved some heavy elements' by next to nothing, and Bi's in Bi₂Se₃ by over half.", "At Pd, Cu1 and Cu2, a coarser mesh of k-points may change the gradient by up to a quarter, or by 0.04 × 10²¹ V/m² where it is small."], "caution": "Some of these results are doubtful; see the notes after them.", "structure": {"cell": {"a": 8.251, "b": 3.973, "c": 8.08, "beta": 103.18}, "sites": [["Pd", "4i", 0.3352, 0, 0.784], ["Cu", "4i", 0.0009, 0, 0.3318], ["Cu", "4i", 0.3322, 0, 0.1064], ["Au", "2a", 0, 0, 0], ["Au", "4i", 0.3337, 0, 0.4303]], "relaxed_in": "r²SCAN", "starting_structure": "a calculated one from the Alexandria database"}, "values": {"sites": {"Pd": {"Vzz_1e21_V_per_m2": 2.38, "asymmetry": 0.44, "isotope": "105Pd", "quadrupole_coupling_size_MHz": 38.0, "highest_NQR_line_MHz": 11.0}, "Cu1": {"Vzz_1e21_V_per_m2": 1.26, "asymmetry": 0.55, "isotope": "63Cu", "quadrupole_coupling_size_MHz": 6.69, "highest_NQR_line_MHz": 3.51}, "Cu2": {"Vzz_1e21_V_per_m2": -1.36, "asymmetry": 0.14, "isotope": "63Cu", "quadrupole_coupling_size_MHz": 7.23, "highest_NQR_line_MHz": 3.62}, "Au1": {"Vzz_1e21_V_per_m2": 10.2, "asymmetry": 0.22, "Vzz_axis": "at 48° to its shortest bond (to Cu)", "isotope": "197Au", "quadrupole_coupling_size_MHz": 135, "highest_NQR_line_MHz": 67.8}, "Au2": {"Vzz_1e21_V_per_m2": -3.1, "asymmetry": 0.09, "Vzz_axis": "at 56° to its shortest bond (to Cu)", "isotope": "197Au", "quadrupole_coupling_size_MHz": 41.0, "highest_NQR_line_MHz": 20.5}}}, "ground_state": {"method": "r²SCAN", "program": "our DFT code", "energy_above_hull_meV_per_atom": 19, "magnetic_order": "none"}, "notes_on_the_results": {"notes": ["At Au2, a coarser mesh of k-points changes the gradient by 8%.", "By Löwdin's projections in our DFT code, Au1's d orbitals hold 9.75 electrons, and dxy + dx²−y² − (dxz + dyz)/2 − dz² is −0.01, with z along the axis of Vzz; Au2's d orbitals hold 9.75 electrons, and dxy + dx²−y² − (dxz + dyz)/2 − dz² is 0.00, with z along the axis of Vzz. These counts move charge from anions to cations, so they compare only between sites with like neighbours, and to about 0.03 electron. A positive imbalance makes Vzz more positive, but uneven p orbitals, which aren't counted, often outweigh it.", "The gradient at Pd is what is left of large parts that cancel. In our repeats of gradients over 0.3 × 10²¹ V/m² that passed our other checks, our DFT code's and VASP's sizes differed by over a quarter at 3 of 36 sites of Pd.", "The gradient at Au1 and Au2 is less sure than the known error says. Those of linear gold(I) were 11 to 38% too small, and those of square-planar gold(III) up to 1.9 mm/s off, most of all where the measured one is near zero."]}, "run_times": {"this_property": ["Our DFT code, r²SCAN single point with electric field gradients (9 atoms, 3,072 k-points): 54 s on 16 vCPUs (Intel Xeon).", "Our DFT code, r²SCAN single point with electric field gradients on a coarser k-mesh as a check (9 atoms, 1,536 k-points): 26 s on 16 vCPUs (Intel Xeon).", "Our DFT code, r²SCAN single point (9 atoms, 768 k-points): 23 s on 16 vCPUs (AMD EPYC).", "Together these used 27 vCPU-minutes."]}}